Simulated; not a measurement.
{"formula": "LuNiGa4", "space_group": "Cmcm", "property": "relaxed structure and formation energy", "method": {"name": "r²SCAN", "program": "dft", "known_error": "On alloys and other crystals with few anions or none in our tests, it missed measured formation enthalpies by 0.05 eV per atom and volumes by 1.5% on average. Its competing phases and elements may have used one too. Put on one zero, their energies agreed within 0.13 meV per atom in nine of ten, but about one magnetic run in fifty ended in another state."}, "notes": ["A learned potential took the relaxation's first steps, and DFT finished it. No distortion of lower symmetry was looked for, except any that an order of spins or orbitals brings, so the crystal may be unstable against one.", "The hull is built from a list of measured and predicted phases of these elements, in the same method. Most of those were relaxed by a learned potential and then loosely by DFT, which in a few left the potential's cell as it was.", "In our tests the cohesive energies of 22 transition metals missed by 0.4 eV per atom on average, and a compound carries its elements' errors in proportion.", "The states at the Fermi level are averaged over about 0.1 eV.", "A label such as Ga1 counts that element's sites, in the structure's order.", "Our list of phases has no other structure of this formula, so none was compared."], "structure": {"cell": {"a": 4.008, "b": 14.889, "c": 6.552}, "sites": [["Lu", "4c", 0, 0.378, 0.25], ["Ni", "4c", 0, 0.7249, 0.25], ["Ga", "4a", 0, 0, 0], ["Ga", "4c", 0, 0.5687, 0.25], ["Ga", "8f", 0, 0.1843, 0.0513]], "relaxed_in": "r²SCAN", "before_relaxation": {"source": "a calculated one from the Materials Project", "space_group": "Cmcm", "cell": {"a": 4.083, "b": 15.028, "c": 6.615}, "sites": [["Lu", "4c", 0, 0.3794, 0.25], ["Ni", "4c", 0, 0.7266, 0.25], ["Ga", "4a", 0, 0, 0], ["Ga", "4c", 0, 0.57, 0.25], ["Ga", "8f", 0, 0.1843, 0.0513]]}}, "values": {"formation_energy_eV_per_atom": -0.515, "energy_above_hull_meV_per_atom": 0, "cohesive_energy_eV_per_atom": 3.9, "band_gap_eV": 0.0, "states_at_fermi_level_per_eV_per_atom": 0.27, "unenhanced_sommerfeld_coefficient_mJ_per_K2_per_mol_of_atoms": 0.65, "density_g_per_cm3": 8.71, "volume_Å3_per_atom": 16.29, "magnetic_order": "none", "dimensions_of_bonding": 3, "is_polar": false, "nearest_neighbours_Å": {"Ni–Ga": 2.33, "Ga–Ga": 2.6, "Lu–Ga": 2.84}, "neighbours": {"Lu": "13 Ga at 2.84 to 3.37 Å and 2 Ni at 3.04 Å", "Ni": "7 Ga (1 at 2.33, 2 at 2.39 and 4 at 2.46 Å) and 2 Lu at 3.04 Å", "Ga1": "8 Ga (2 at 2.77, 4 at 2.78 and 2 at 3.28 Å) and 4 Lu at 3.16 Å [distorted cuboctahedron]", "Ga2": "1 Ni at 2.33 Å, 8 Ga (4 at 2.78 and 4 at 2.95 Å) and 3 Lu (1 at 2.84 and 2 at 3.37 Å)", "Ga3": "3 Ni (1 at 2.39 and 2 at 2.46 Å), 6 Ga at 2.60 to 2.95 Å and 3 Lu (2 at 2.96 and 1 at 3.16 Å)"}, "shortest_distances_of_other_pairs_Å": {"Ni–Ni": 3.91}, "lowest_mixture_of_other_formulas": [{"formula": "Lu4NiGa12", "space_group": "Im-3m", "share_of_atoms": 0.667, "formation_energy_eV_per_atom": -0.54, "structure_is_from": "the Materials Project"}, {"formula": "Ni2Ga3", "space_group": "P-3m1", "share_of_atoms": 0.294, "formation_energy_eV_per_atom": -0.426, "structure_is_from": "the Materials Project"}, {"formula": "LuNiGa2", "space_group": "Cmcm", "share_of_atoms": 0.039, "formation_energy_eV_per_atom": -0.682, "structure_is_from": "the Materials Project"}], "energy_above_that_mixture_meV_per_atom": -2}, "notes_on_the_results": {"notes": ["The formation energy is relative to hcp Lu (ferromagnetic in r²SCAN, unlike the real metal; the moments lower it by about 25 meV per atom), ferromagnetic fcc Ni and α-Ga.", "The relaxed crystal is itself among the listed phases, one from the Materials Project, and the Materials Project or the COD lists a sample in its space group.", "No lower state came from starting with parallel or opposed spins."]}, "run_times": {"relaxation_and_ground_state": ["r²SCAN single point, 8 runs (12 atoms): from 14 s (162 k-points, light settings) to 49 s (162 k-points, spin-polarised, light settings) on 4 vCPUs (AMD EPYC), summing to 3.2 min.", "r²SCAN single point, 5 runs: from 15 s (12 atoms, 480 k-points) to 35 s (24 atoms, 96 k-points, spin-polarised, light settings) on 16 vCPUs (AMD EPYC), summing to 1.7 min.", "r²SCAN relaxation, 2 runs (12 atoms): 24 s (200 k-points, 6 steps) and 25 s (480 k-points, 4 steps) on 16 vCPUs (AMD EPYC).", "r²SCAN single point with band energies (12 atoms, 240 k-points, bands at 217 k-points): 17 s on 16 vCPUs (AMD EPYC).", "Together these used 58 vCPU-minutes."]}}